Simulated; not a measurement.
{"material": "Ru₂P on diamond(001)", "family": "contacts to diamond", "design": {"semiconductor": "diamond", "face": "(001)", "contact": "Ru2P", "termination": null}, "name": "Ru₂P on diamond(001)", "semiconductor": "diamond", "semiconductor_face": "(001)", "contact": "Ru2P", "contact_structure": "relaxed from COD 9009203", "contact_space_group": "Pnma", "spin": "none, so any magnetic order is left out", "terminating_element": null, "segregated_element": null, "method": "Periodic cells of alternating semiconductor and contact, each with two interfaces and its own orientation of the contact, which takes the strain. The learned potential PET-MAD chose each cell's endings and arrangement. Our DFT code then relaxed all but the semiconductor's middle in r²SCAN (PAW, 480 eV). A barrier joins r²SCAN's Fermi level to the bulk's HSE06 band edges through the electrostatic potential in that middle, with spin–orbit coupling in the valence edge. It and the interface energy are means of the cell's two interfaces. The interface energy is against the bulk semiconductor and the strained contact, whose strain energy is the learned potential's, at the chemical potentials given, which are in the middle of any range that is left free, and against the pure element for any added atoms. That with no reservoir has each cell at the potentials that favour it least, of those that the two crystals allow. A relaxation has settled once its forces are under 0.12 eV/Å and the next step promises under 0.03 eV, or once they are under 0.35 eV/Å and two steps have gained under 0.03 eV.", "check_against_measurements": {"summary": "This method failed its comparison with measurements on such contacts. Against published hole barriers of 38 contacts on bare or terminated diamond, it was 0.62 eV off (root mean square), and 0.31 eV too high on average. The difference between two contacts or terminations was 0.66 eV off, which ties with the 0.67 eV of predicting none. Compounds and interface energies are unchecked. That comparison came before terminated faces were made to keep their order, and a rerun of most of those cases was no better. The calculated gap is 5.30 eV, against a measured 5.47 (as quoted by Baumann and Nemanich, Journal of Applied Physics 83, 2072, 1998). So these values are this method's, and aren't known to be a real contact's.", "properties": {}}, "notes": ["with one cell, the barrier is that of the arrangement found, and another search could give a different one", "every interface is clean and at 0 K; the search lets the outer 3 to 4 Å of each crystal mix, which for a reactive metal can take up most or all of the contact, as that may be only 11 Å thick", "the search is short and can miss the lowest arrangement, and the barriers have no image lowering or band bending", "the k-mesh is shifted to leave out the zone's centre, so states at a band's very edge aren't sampled; a negative barrier means that the Fermi level lies in the band, and its size is rough", "VASP supplied the band edges' small steps from the k-mesh to the true extrema, and the spin–orbit shift"], "electron_barrier_eV": 4.28, "hole_barrier_eV": 1.02, "hse06_band_gap_eV": 5.3, "interface_energy_J_per_m2": 3.84, "interface_energy_with_no_reservoir_J_per_m2": 4.05, "values_are": "means over the cells", "cells_without_a_result": 0, "barrier_standard_error_eV": 0.14, "barrier_standard_error_is": "from the 0.14 eV by which such a contact's cells usually scatter", "chemical_potentials_against_the_elements_eV": {"C": 0.0, "Ru": -0.33, "P": -0.66}, "cells": [{"contact_face": "(110)", "contact_strains_percent": [1.9, 1.7], "area_angstrom2": 50.7, "formula": "C169P16Ru28", "electron_barrier_eV": 4.28, "hole_barrier_eV": 1.02, "interface_energy_J_per_m2": 3.84, "rough_electron_barriers_at_the_semiconductors_upper_and_lower_faces_from_the_field_in_its_middle_eV": [4.37, 4.19], "k_mesh": [4, 4, 1], "largest_force_eV_per_angstrom": 0.288, "relaxation_settled": true, "thickest_mixed_layer_angstrom": 0.0, "contact_atoms": 44, "contact_atoms_over_3.6_angstrom_from_the_semiconductors": 24, "structure_from_the_learned_potential": {"lattice_angstrom": [[5.035, 5.035, 0.0], [-5.035, 5.035, 0.0], [-2.768, -0.565, 31.339]], "species": ["P", "P", "Ru", "Ru", "Ru", "Ru", "P", "P", "Ru", "Ru", "Ru", "P", "Ru", "P", "C", "C", "C", "C", "C", "C", "C", "C", "C", "C", "C", "C", "C", "C", "C", "C", "C", "C", "C", "C", "C", "C", "C", "C", "C", "C", "C", "C", "C", "C", "C", "C", "C", "C", "C", "C", "C", "C", "C", "C", "C", "C", "C", "C", "C", "C", "C", "C", "C", "C", "C", "C", "C", "C", "C", "C", "C", "C", "C", "C", "C", "C", "C", "C", "C", "C", "C", "C", "C", "C", "C", "C", "C", "C", "C", "C", "C", "C", "C", "C", "C", "C", "C", "C", "C", "C", "C", "C", "C", "C", "C", "C", "C", "C", "C", "C", "C", "C", "C", "C", "C", "C", "C", "C", "C", "C", "C", "C", "C", "C", "C", "C", "C", "C", "C", "C", "C", "C", "C", "C", "C", "C", "C", "C", "C", "C", "C", "C", "C", "C", "C", "C", "C", "C", "C", "C", "C", "C", "C", "C", "C", "C", "C", "C", "C", "C", "C", "C", "C", "C", "C", "C", "C", "C", "C", "C", "C", "C", "C", "C", "C", "C", "C", "C", "C", "C", "C", "C", "C", "P", "P", "Ru", "Ru", "Ru", "Ru", "P", "P", "Ru", "Ru", "Ru", "Ru", "P", "P", "Ru", "Ru", "Ru", "Ru", "P", "P", "Ru", "Ru", "Ru", "Ru", "P", "P", "Ru", "Ru", "Ru", "Ru"], "cartesian_positions_angstrom": [[-3.524, 5.888, -13.994], [0.067, 4.458, -14.114], [1.282, 6.369, -13.788], [-2.02, 3.75, -13.387], [3.089, 4.1, -13.304], [0.34, 2.43, -12.854], [3.471, 6.243, -12.53], [-0.221, 7.562, -12.441], [-2.337, 6.707, -11.8], [-4.707, 4.786, -11.709], [-0.09, 5.017, -11.587], [1.902, 3.786, -11.416], [1.926, 7.248, -11.256], [-2.391, 4.52, -11.28], [-2.48, 6.3, -9.814], [0.032, 0.725, -9.732], [2.479, 4.299, -9.745], [0.036, 9.284, -9.703], [-2.498, 3.757, -9.72], [2.499, 5.93, -9.69], [0.006, 5.797, -9.649], [-0.017, 4.27, -9.64], [-3.742, 6.232, -8.98], [3.776, 3.868, -8.959], [-1.265, 6.237, -8.939], [3.793, 6.211, -8.939], [-3.749, 3.814, -8.895], [1.253, 3.89, -8.881], [-1.261, 3.795, -8.887], [1.256, 6.218, -8.855], [-1.254, 7.567, -8.094], [1.267, 2.532, -8.089], [-1.219, 2.491, -8.064], [1.242, 7.545, -8.044], [-3.719, 5.033, -7.951], [3.781, 5.04, -7.941], [-1.302, 5.03, -7.938], [1.266, 5.04, -7.882], [-2.508, 7.554, -7.168], [0.017, 2.514, -7.156], [2.528, 7.542, -7.158], [-0.002, 7.555, -7.154], [-5.013, 5.039, -7.104], [-2.511, 5.038, -7.065], [-0.015, 5.033, -7.071], [2.531, 5.037, -7.058], [0.021, 1.267, -6.233], [2.526, 3.762, -6.22], [-2.505, 3.757, -6.223], [-0.01, 6.303, -6.221], [-2.514, 6.309, -6.223], [0.005, 8.806, -6.234], [-0.004, 3.765, -6.215], [2.531, 6.308, -6.218], [1.264, 6.302, -5.338], [-1.25, 8.801, -5.338], [-1.246, 1.27, -5.336], [1.265, 8.801, -5.346], [1.262, 3.764, -5.338], [-1.256, 3.763, -5.33], [-1.258, 6.302, -5.336], [1.268, 1.272, -5.336], [1.257, 5.033, -4.455], [-1.262, 5.034, -4.449], [-3.776, 5.036, -4.456], [3.778, 5.031, -4.453], [-1.259, 7.55, -4.448], [-1.255, 2.517, -4.441], [1.258, 7.554, -4.449], [1.258, 2.518, -4.445], [0.0, 0.0, -3.561], [0.0, 2.518, -3.561], [-2.518, 2.518, -3.561], [-2.518, 5.036, -3.561], [2.518, 2.518, -3.561], [2.518, 5.036, -3.561], [0.0, 5.036, -3.561], [0.0, 7.553, -3.561], [0.0, 1.259, -2.67], [0.0, 3.777, -2.67], [-2.518, 3.777, -2.67], [-2.518, 6.294, -2.67], [2.518, 3.777, -2.67], [2.518, 6.294, -2.67], [0.0, 6.294, -2.67], [0.0, 8.812, -2.67], [-3.777, 3.777, -1.78], [1.259, 1.259, -1.78], [-1.259, 1.259, -1.78], [-1.259, 3.777, -1.78], [-1.259, 6.294, -1.78], [3.777, 3.777, -1.78], [1.259, 3.777, -1.78], [1.259, 6.294, -1.78], [-3.777, 5.036, -0.89], [1.259, 2.518, -0.89], [-1.259, 2.518, -0.89], [-1.259, 5.036, -0.89], [-1.259, 7.553, -0.89], [3.777, 5.036, -0.89], [1.259, 5.036, -0.89], [1.259, 7.553, -0.89], [-2.518, 2.518, 0.0], [-2.518, 5.036, 0.0], [0.0, 0.0, 0.0], [0.0, 2.518, 0.0], [0.0, 5.036, 0.0], [0.0, 7.553, 0.0], [2.518, 2.518, 0.0], [2.518, 5.036, 0.0], [-2.518, 3.777, 0.89], [-2.518, 6.294, 0.89], [0.0, 1.259, 0.89], [0.0, 3.777, 0.89], [0.0, 6.294, 0.89], [0.0, 8.812, 0.89], [2.518, 3.777, 0.89], [2.518, 6.294, 0.89], [-1.259, 1.259, 1.78], [-1.259, 3.777, 1.78], [-3.777, 3.777, 1.78], [1.259, 1.259, 1.78], [1.259, 3.777, 1.78], [1.259, 6.294, 1.78], [-1.259, 6.294, 1.78], [3.777, 3.777, 1.78], [-1.259, 2.518, 2.67], [-1.259, 5.036, 2.67], [-3.777, 5.036, 2.67], [1.259, 2.518, 2.67], [1.259, 5.036, 2.67], [1.259, 7.553, 2.67], [-1.259, 7.553, 2.67], [3.777, 5.036, 2.67], [0.0, 0.0, 3.561], [0.0, 2.518, 3.561], [-2.518, 2.518, 3.561], [-2.518, 5.036, 3.561], [2.518, 2.518, 3.561], [2.518, 5.036, 3.561], [0.0, 5.036, 3.561], [0.0, 7.553, 3.561], [2.5, 3.772, 4.44], [0.016, 6.296, 4.448], [-2.528, 6.294, 4.449], [0.01, 8.814, 4.449], [-0.001, 3.769, 4.45], [2.509, 6.305, 4.452], [0.006, 1.262, 4.448], [-2.529, 3.771, 4.458], [-1.252, 6.29, 5.275], [3.774, 3.773, 5.276], [-1.259, 1.263, 5.297], [-1.263, 3.76, 5.308], [1.245, 3.771, 5.383], [1.248, 1.251, 5.386], [1.264, 6.296, 5.399], [-3.777, 3.772, 5.397], [-1.245, 7.552, 6.115], [3.767, 5.035, 6.117], [-1.263, 5.028, 6.124], [-1.261, 2.508, 6.191], [1.259, 5.03, 6.305], [1.261, 2.509, 6.311], [-3.785, 5.028, 6.311], [1.255, 7.561, 6.348], [-2.417, 7.544, 7.068], [2.604, 5.018, 7.103], [-0.095, 5.048, 7.102], [4.925, 5.038, 7.117], [-2.435, 5.027, 7.112], [-0.083, 7.552, 7.164], [-0.08, 2.505, 7.196], [-2.445, 2.515, 7.211], [-2.057, 6.299, 7.836], [2.972, 3.745, 7.875], [-0.517, 8.824, 7.92], [-0.443, 6.29, 7.94], [-0.448, 3.813, 7.961], [2.947, 6.243, 7.979], [-0.444, 1.22, 7.979], [-2.076, 3.809, 7.995], [-0.25, 4.135, 9.401], [-2.569, 6.423, 9.531], [2.222, 5.643, 9.613], [-4.572, 5.333, 9.683], [3.234, 3.56, 9.927], [-0.009, 6.096, 10.05], [-2.09, 4.233, 10.256], [0.679, 8.319, 10.834], [-0.579, 1.776, 10.979], [0.52, 3.716, 11.15], [2.284, 6.72, 11.59], [-3.028, 6.473, 11.769], [4.547, 4.788, 12.197], [2.618, 3.596, 12.434], [-0.95, 5.018, 12.378], [-2.945, 4.024, 12.89], [-0.467, 7.101, 13.107], [-0.625, 2.337, 13.356], [1.179, 4.892, 13.653], [-4.205, 5.475, 14.164], [2.257, 6.863, 14.091], [2.096, 2.338, 14.404], [3.717, 5.015, 14.886], [-1.264, 5.0, 14.825], [1.023, 8.367, 15.294], [0.56, 3.558, 15.588], [-0.864, 7.136, 15.606], [-1.415, 2.441, 16.014], [1.082, 5.698, 16.366], [-4.203, 5.795, 16.577], [2.72, 3.367, 16.889]]}, "structure_relaxed_in_r2scan": {"lattice_angstrom": [[5.035, 5.035, 0.0], [-5.035, 5.035, 0.0], [-2.747, -0.534, 31.345]], "species": ["P", "P", "Ru", "Ru", "Ru", "Ru", "P", "P", "Ru", "Ru", "Ru", "P", "Ru", "P", "C", "C", "C", "C", "C", "C", "C", "C", "C", "C", "C", "C", "C", "C", "C", "C", "C", "C", "C", "C", "C", "C", "C", "C", "C", "C", "C", "C", "C", "C", "C", "C", "C", "C", "C", "C", "C", "C", "C", "C", "C", "C", "C", "C", "C", "C", "C", "C", "C", "C", "C", "C", "C", "C", "C", "C", "C", "C", "C", "C", "C", "C", "C", "C", "C", "C", "C", "C", "C", "C", "C", "C", "C", "C", "C", "C", "C", "C", "C", "C", "C", "C", "C", "C", "C", "C", "C", "C", "C", "C", "C", "C", "C", "C", "C", "C", "C", "C", "C", "C", "C", "C", "C", "C", "C", "C", "C", "C", "C", "C", "C", "C", "C", "C", "C", "C", "C", "C", "C", "C", "C", "C", "C", "C", "C", "C", "C", "C", "C", "C", "C", "C", "C", "C", "C", "C", "C", "C", "C", "C", "C", "C", "C", "C", "C", "C", "C", "C", "C", "C", "C", "C", "C", "C", "C", "C", "C", "C", "C", "C", "C", "C", "C", "C", "C", "C", "C", "C", "C", "P", "P", "Ru", "Ru", "Ru", "Ru", "P", "P", "Ru", "Ru", "Ru", "Ru", "P", "P", "Ru", "Ru", "Ru", "Ru", "P", "P", "Ru", "Ru", "Ru", "Ru", "P", "P", "Ru", "Ru", "Ru", "Ru"], "cartesian_positions_angstrom": [[-3.559, 5.861, -13.989], [0.06, 4.462, -14.129], [1.258, 6.381, -13.802], [-2.012, 3.708, -13.402], [3.065, 4.098, -13.289], [0.305, 2.404, -12.855], [3.425, 6.244, -12.485], [-0.252, 7.556, -12.448], [-2.359, 6.71, -11.843], [-4.729, 4.803, -11.73], [-0.061, 5.009, -11.628], [1.883, 3.762, -11.411], [1.839, 7.245, -11.229], [-2.406, 4.519, -11.289], [-2.495, 6.281, -9.807], [0.023, 0.723, -9.744], [2.473, 4.278, -9.745], [0.022, 9.294, -9.714], [-2.503, 3.769, -9.712], [2.49, 5.915, -9.698], [-0.005, 5.787, -9.666], [-0.023, 4.271, -9.659], [-3.756, 6.23, -8.984], [3.766, 3.863, -8.971], [-1.275, 6.229, -8.946], [3.783, 6.207, -8.947], [-3.765, 3.813, -8.909], [1.248, 3.886, -8.888], [-1.265, 3.792, -8.899], [1.246, 6.212, -8.864], [-1.258, 7.57, -8.11], [1.251, 2.53, -8.1], [-1.232, 2.488, -8.082], [1.236, 7.538, -8.06], [-3.736, 5.033, -7.958], [3.769, 5.03, -7.948], [-1.309, 5.022, -7.942], [1.249, 5.036, -7.887], [-2.519, 7.553, -7.187], [0.002, 2.506, -7.169], [2.521, 7.539, -7.162], [-0.011, 7.554, -7.165], [-5.028, 5.035, -7.099], [-2.524, 5.034, -7.073], [-0.025, 5.035, -7.067], [2.517, 5.033, -7.064], [0.009, 1.267, -6.238], [2.519, 3.76, -6.232], [-2.516, 3.755, -6.226], [-0.018, 6.307, -6.229], [-2.517, 6.308, -6.233], [0.003, 8.799, -6.24], [-0.012, 3.758, -6.23], [2.52, 6.3, -6.221], [1.251, 6.304, -5.342], [-1.258, 8.802, -5.345], [-1.254, 1.27, -5.341], [1.257, 8.797, -5.344], [1.254, 3.764, -5.344], [-1.26, 3.759, -5.334], [-1.263, 6.303, -5.337], [1.261, 1.265, -5.344], [1.257, 5.035, -4.456], [-1.259, 5.032, -4.452], [-3.776, 5.031, -4.456], [3.778, 5.035, -4.457], [-1.258, 7.551, -4.45], [-1.259, 2.513, -4.444], [1.258, 7.55, -4.448], [1.259, 2.514, -4.45], [0.0, 0.0, -3.561], [0.0, 2.518, -3.561], [-2.518, 2.518, -3.561], [-2.518, 5.036, -3.561], [2.518, 2.518, -3.561], [2.518, 5.036, -3.561], [0.0, 5.036, -3.561], [0.0, 7.553, -3.561], [0.0, 1.259, -2.67], [0.0, 3.777, -2.67], [-2.518, 3.777, -2.67], [-2.518, 6.294, -2.67], [2.518, 3.777, -2.67], [2.518, 6.294, -2.67], [0.0, 6.294, -2.67], [0.0, 8.812, -2.67], [-3.777, 3.777, -1.78], [1.259, 1.259, -1.78], [-1.259, 1.259, -1.78], [-1.259, 3.777, -1.78], [-1.259, 6.294, -1.78], [3.777, 3.777, -1.78], [1.259, 3.777, -1.78], [1.259, 6.294, -1.78], [-3.777, 5.036, -0.89], [1.259, 2.518, -0.89], [-1.259, 2.518, -0.89], [-1.259, 5.036, -0.89], [-1.259, 7.553, -0.89], [3.777, 5.036, -0.89], [1.259, 5.036, -0.89], [1.259, 7.553, -0.89], [-2.518, 2.518, 0.0], [-2.518, 5.036, 0.0], [0.0, 0.0, 0.0], [0.0, 2.518, 0.0], [0.0, 5.036, 0.0], [0.0, 7.553, 0.0], [2.518, 2.518, 0.0], [2.518, 5.036, 0.0], [-2.518, 3.777, 0.89], [-2.518, 6.294, 0.89], [0.0, 1.259, 0.89], [0.0, 3.777, 0.89], [0.0, 6.294, 0.89], [0.0, 8.812, 0.89], [2.518, 3.777, 0.89], [2.518, 6.294, 0.89], [-1.259, 1.259, 1.78], [-1.259, 3.777, 1.78], [-3.777, 3.777, 1.78], [1.259, 1.259, 1.78], [1.259, 3.777, 1.78], [1.259, 6.294, 1.78], [-1.259, 6.294, 1.78], [3.777, 3.777, 1.78], [-1.259, 2.518, 2.67], [-1.259, 5.036, 2.67], [-3.777, 5.036, 2.67], [1.259, 2.518, 2.67], [1.259, 5.036, 2.67], [1.259, 7.553, 2.67], [-1.259, 7.553, 2.67], [3.777, 5.036, 2.67], [0.0, 0.0, 3.561], [0.0, 2.518, 3.561], [-2.518, 2.518, 3.561], [-2.518, 5.036, 3.561], [2.518, 2.518, 3.561], [2.518, 5.036, 3.561], [0.0, 5.036, 3.561], [0.0, 7.553, 3.561], [2.508, 3.778, 4.449], [0.012, 6.296, 4.448], [-2.527, 6.293, 4.448], [0.012, 8.81, 4.447], [0.006, 3.772, 4.449], [2.506, 6.3, 4.458], [0.006, 1.263, 4.452], [-2.524, 3.772, 4.454], [-1.252, 6.294, 5.282], [3.786, 3.778, 5.275], [-1.26, 1.271, 5.302], [-1.258, 3.77, 5.303], [1.248, 3.774, 5.386], [1.25, 1.262, 5.394], [1.256, 6.305, 5.403], [-3.776, 3.775, 5.397], [-1.241, 7.558, 6.119], [3.768, 5.039, 6.119], [-1.26, 5.03, 6.131], [-1.261, 2.521, 6.192], [1.254, 5.035, 6.306], [1.255, 2.519, 6.32], [-3.787, 5.031, 6.318], [1.257, 7.566, 6.359], [-2.425, 7.557, 7.068], [2.596, 5.027, 7.103], [-0.086, 5.043, 7.108], [4.926, 5.045, 7.133], [-2.436, 5.032, 7.116], [-0.083, 7.56, 7.172], [-0.078, 2.52, 7.194], [-2.447, 2.529, 7.208], [-2.058, 6.309, 7.827], [2.982, 3.755, 7.877], [-0.535, 8.82, 7.95], [-0.432, 6.287, 7.936], [-0.452, 3.819, 7.965], [2.942, 6.257, 7.97], [-0.451, 1.242, 7.978], [-2.082, 3.815, 8.006], [-0.25, 4.143, 9.405], [-2.589, 6.458, 9.504], [2.213, 5.652, 9.607], [-4.565, 5.358, 9.658], [3.277, 3.573, 9.945], [-0.011, 6.125, 10.074], [-2.058, 4.253, 10.282], [0.671, 8.368, 10.841], [-0.522, 1.824, 10.968], [0.567, 3.761, 11.16], [2.337, 6.75, 11.56], [-2.824, 6.523, 11.737], [4.571, 4.867, 12.229], [2.692, 3.64, 12.472], [-0.915, 5.022, 12.433], [-2.938, 4.036, 12.882], [-0.366, 7.14, 13.099], [-0.628, 2.426, 13.376], [1.216, 4.892, 13.685], [-4.178, 5.492, 14.149], [2.259, 6.906, 14.077], [2.099, 2.338, 14.406], [3.735, 5.078, 14.9], [-1.236, 5.036, 14.84], [1.029, 8.42, 15.29], [0.583, 3.575, 15.612], [-0.842, 7.18, 15.622], [-1.413, 2.48, 16.022], [1.111, 5.73, 16.377], [-4.222, 5.872, 16.622], [2.708, 3.38, 16.884]]}}], "notes_on_the_results": {"notes": ["the search could add or remove atoms at the chemical potentials given, as if from a reservoir, and the interface energy includes what that gained; had the two crystals been their only source, with pure elements left over, the same cells would give 4.05 J/m², or less if those elements reacted in turn"]}, "run_times": ["structure search with the learned potential PET-MAD (213 atoms): 1,115 s on 16 vCPUs (AMD EPYC).", "r²SCAN relaxation in our DFT code (213 atoms): 378 s on 16 vCPUs (Intel Xeon).", "r²SCAN single point in our DFT code (213 atoms): 968 s on 16 vCPUs (Intel Xeon)."]}